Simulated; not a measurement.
{"formula": "NaPb2MnCl8", "space_group": "P2/m", "property": "relaxed structure and formation energy", "method": {"name": "r²SCAN+U+rVV10 (U = 1.7 eV on Mn)", "program": "dft", "known_error": "On oxides and halides with a U in our tests, it missed measured formation enthalpies by 0.03 eV per atom and volumes by 2% on average. Its competing phases and elements may have used any of our builds. Put on one zero, their energies agreed within 0.13 meV per atom in nine of ten, but about one magnetic run in fifty ended in another state."}, "notes": ["A learned potential took the relaxation's first steps, and DFT finished it. No distortion of lower symmetry was looked for, except any that an order of spins or orbitals brings, so the crystal may be unstable against one.", "The values with spin–orbit coupling rest on a further run, with no atom moved and the spins started along c. All the others leave it out. In our tests on four compounds of Pb, formation energies lay 0.12 eV per atom below measured enthalpies on average without the coupling, and 0.03 below with it.", "The hull is built from a list of measured and predicted phases of these elements, in the same method. Most of those were relaxed by a learned potential and then loosely by DFT, which in a few left the potential's cell as it was.", "The energies of the metals with a U, and of O₂, F₂ and Cl₂, each have a shift that is fitted to measured formation enthalpies.", "The states at the Fermi level are averaged over about 0.1 eV.", "A label such as Cl1 counts that element's sites, in the structure's order.", "The formation energy is relative to bcc Na, fcc Pb, Mn's fitted energy and Cl₂'s fitted energy.", "Our list of phases has no other structure of this formula, so none was compared.", "r²SCAN+U+rVV10 can choose the wrong magnetic order, or give one to a crystal that really has none."], "caution": "Some of these results are doubtful; see the notes after them.", "structure": {"cell": {"a": 6.164, "b": 8.179, "c": 6.448, "beta": 91.19}, "sites": [["Na", "1a", 0, 0, 0], ["Pb", "2l", 0.5, 0.2552, 0.5], ["Mn", "1b", 0, 0.5, 0], ["Cl", "2m", 0.2576, 0, 0.66], ["Cl", "2n", 0.2254, 0.5, 0.6864], ["Cl", "4o", 0.2248, 0.2798, 0.1463]], "relaxed_in": "r²SCAN+U+rVV10 (U = 1.7 eV on Mn)", "before_relaxation": {"source": "a calculated one from the Alexandria database", "space_group": "P2/m", "cell": {"a": 6.28, "b": 8.337, "c": 6.688, "beta": 91.69}, "sites": [["Na", "1a", 0, 0, 0], ["Pb", "2l", 0.5, 0.2584, 0.5], ["Mn", "1b", 0, 0.5, 0], ["Cl", "2m", 0.2762, 0, 0.6818], ["Cl", "2n", 0.2375, 0.5, 0.6792], ["Cl", "4o", 0.2107, 0.2984, 0.1393]]}}, "values": {"formation_energy_eV_per_atom": -1.393, "energy_above_hull_meV_per_atom": 68, "band_gap_eV": 0.0, "states_at_fermi_level_per_eV_per_atom": 0.2, "unenhanced_sommerfeld_coefficient_mJ_per_K2_per_mol_of_atoms": 0.47, "density_g_per_cm3": 3.96, "volume_Å3_per_atom": 27.09, "magnetic_order": "ferromagnetic", "kind_of_order_is_decided_in_this_method": false, "net_moment_μB_per_formula_unit": 4.0, "formation_energy_with_spin_orbit_eV_per_atom": -1.343, "band_gap_with_spin_orbit_eV": 0.0, "states_at_fermi_level_with_spin_orbit_per_eV_per_atom": 0.2, "dimensions_of_bonding": 3, "is_polar": false, "nearest_neighbours_Å": {"Mn–Cl": 2.45, "Na–Cl": 2.73, "Pb–Cl": 2.78}, "neighbours": {"Na": "6 Cl (2 at 2.73 and 4 at 2.83 Å) [NaCl₆ octahedron, angles 72 to 108°]", "Pb": "6 Cl (2 at 2.78, 2 at 2.82 and 2 at 2.90 Å) [PbCl₆ octahedron, angles 83 to 94°]", "Mn": "6 Cl (4 at 2.45 and 2 at 2.48 Å) [MnCl₆ octahedron, angles 85 to 95°]", "Cl1": "1 Na at 2.73 Å and 2 Pb at 2.78 Å", "Cl2": "1 Mn at 2.48 Å and 2 Pb at 2.90 Å", "Cl3": "1 Mn at 2.45 Å, 1 Pb at 2.82 Å and 1 Na at 2.83 Å"}, "lowest_mixture_of_other_formulas": [{"formula": "PbCl2", "space_group": "Pnma", "share_of_atoms": 0.5, "formation_energy_eV_per_atom": -1.389, "structure_is_from": "the Materials Project"}, {"formula": "MnCl3", "space_group": "P-1", "share_of_atoms": 0.25, "formation_energy_eV_per_atom": -1.253, "structure_is_by_analogy": true}, {"formula": "Na6MnCl8", "space_group": "Fm-3m", "share_of_atoms": 0.156, "formation_energy_eV_per_atom": -2.003, "structure_is_from": "the Materials Project"}, {"formula": "Na2MnCl6", "space_group": "P2_1/c", "share_of_atoms": 0.094, "formation_energy_eV_per_atom": -1.496, "structure_is_from": "Alexandria"}], "energy_above_that_mixture_meV_per_atom": 68}, "notes_on_the_results": {"notes": ["Through its 6 Cl, Na shares edges with 2 Mn, and corners with 8 Pb. Through its 6 Cl, Pb shares edges with 2 Pb, and corners with 4 Na and 4 Mn. Through its 6 Cl, Mn shares edges with 2 Na, and corners with 8 Pb.", "The magnetic order is undecided, since the lowest states are too close to rank with confidence.", "Occupations of the d shells' natural orbitals, out of 1 for each spin, with U = 1.7 eV on Mn: Mn, majority 1.00 × 3, 0.92, 0.88 and minority 0.14, 0.13, 0.04 × 3.", "The electrons with a U may settle in several states, and this is the lowest that a search found in this cell.", "Its Fermi level lies about 0.5 eV below a gap of about 3.1 eV, with 1 hole between them for every 12 atoms.", "The crystal comes out as a metal with its U, which suits insulators: a U favours moments, and an order of charges or orbitals that would open a gap can be missed."]}, "run_times": {"relaxation_and_ground_state": ["The learned potential PET-OMat, first guess at the structure, which DFT may not use (12 atoms): 9 s on 4 vCPUs (AMD EPYC).", "r²SCAN+U+rVV10 single point, 4 runs (12 atoms, spin-polarised): from 19 s (16 k-points, light settings) to 32 s (36 k-points) on 4 vCPUs (Intel Xeon), summing to 98 s.", "r²SCAN+U+rVV10 single point, 25 runs (spin-polarised): from 7 s (12 atoms, 72 k-points, light settings) to 95 s (48 atoms, 64 k-points) on 16 vCPUs, summing to 10 min.", "r²SCAN+U+rVV10 search for the lowest filling of the orbitals, 2 runs (12 atoms, 8 k-points, spin-polarised, light settings): 34 to 43 s each on 4 vCPUs (Intel Xeon).", "r²SCAN+U+rVV10 relaxation, 3 runs (spin-polarised): from 27 s (24 atoms, 30 k-points, 9 steps) to 40 s (12 atoms, 60 k-points, 13 steps) on 16 vCPUs, summing to 98 s.", "r²SCAN+U+rVV10 single point with band energies, 3 runs (12 atoms, 256 k-points, spin-polarised): from 38 s (bands at 9 k-points) to 45 s (bands at 33 k-points) on 16 vCPUs (Intel Xeon), summing to 2.1 min.", "r²SCAN+U+rVV10 single point with density of states (12 atoms, 60 k-points, 480-point k-mesh for the density of states, spin-polarised): 15 s on 16 vCPUs (AMD EPYC).", "r²SCAN+U+rVV10+SOC single point with density of states (12 atoms, 60 k-points, 480-point k-mesh for the density of states): 98 s on 16 vCPUs (Intel Xeon).", "Together these used 4.4 vCPU-hours."]}}